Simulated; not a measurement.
{"formula": "Ba4Zr3O10", "space_group": "I4/mmm", "property": "Seebeck coefficient against doping and temperature", "of": {"carriers": "holes"}, "method": {"name": "Boltzmann equation at a constant relaxation time, on r²SCAN's bands with spin–orbit coupling", "program": "The DFT code and BoltzTraP2 26.3.1", "known_error": "In our only tests with gaps over 1 eV in r²SCAN, on three oxides and TiCoSb, whose gaps reach 2.2 eV, it fell short of all 14 measured coefficients, typically by a third. Our checks add no k-points between the lines that a note describes, so a value can occasionally be off by several times what they show, above all where many bands cross near an edge, as in a supercell."}, "notes": ["Each mass is that of one parabolic band with as many holes and the same conductivity or Seebeck coefficient.", "The values without an axis are for grains of all orientations side by side.", "While one sign of carrier conducts, the coefficient depends on how the relaxation time changes with energy, and not on its length. The second set of values has scattering in proportion to the density of states, which in doped crystals missed measurements by more, nearly always falling short, and sometimes had the wrong sign.", "Doping only moves the Fermi level in the static crystal's bands, which is crude at 10²¹ per cm³. Phonon drag and polarons are left out, and whether the crystal can be so doped or so heated isn't calculated.", "The remaining notes are on the crystal's structure and ground state.", "The gap in r²SCAN is typically 20 to 30% too narrow, by our tests."], "caution": "Some of these results are doubtful; see the notes after them.", "structure": {"cell": {"a": 4.204, "c": 30.258}, "sites": [["Ba", "4e", 0, 0, 0.2963], ["Ba", "4e", 0, 0, 0.4311], ["Zr", "2a", 0, 0, 0], ["Zr", "4e", 0, 0, 0.1399], ["O", "4c", 0, 0.5, 0], ["O", "4e", 0, 0, 0.0695], ["O", "4e", 0, 0, 0.2089], ["O", "8g", 0, 0.5, 0.139]], "relaxed_in": "r²SCAN", "starting_structure": "a calculated one from the Alexandria database"}, "values": {"net_doping_per_cm3": [1e+18, 1e+19, 1e+20, 1e+21], "seebeck_coefficient_microvolt_per_K": {"300 K": [758, 560, 362, 169], "600 K": [821, 623, 424, 227], "900 K": [860, 662, 463, 266]}, "seebeck_coefficient_with_scattering_by_density_of_states_microvolt_per_K": {"300 K": [695, 498, 305, 148], "600 K": [786, 588, 390, 197], "900 K": [823, 625, 426, 229]}, "seebeck_coefficient_by_axis_microvolt_per_K": {"a": {"300 K": [763, 564, 366, 165], "600 K": [811, 613, 414, 215], "900 K": [853, 655, 456, 260]}, "c": {"300 K": [738, 540, 347, null], "600 K": [null, null, null, null], "900 K": [null, null, null, null]}}, "conductivity_over_relaxation_time_1e18_per_ohm_m_s": {"300 K": [0.0074, 0.074, 0.73, 6.8], "600 K": [0.0065, 0.065, 0.65, 6.3], "900 K": [0.0058, 0.058, 0.58, 5.7]}, "conductivity_over_relaxation_time_by_axis_1e18_per_ohm_m_s": {"a": {"300 K": [0.009, 0.09, 0.9, 8.7], "600 K": [0.0077, 0.077, 0.76, 7.4], "900 K": [0.0066, 0.066, 0.66, 6.4]}, "c": {"300 K": [0.0041, 0.041, 0.39, null], "600 K": [null, null, null, null], "900 K": [null, null, null, null]}}, "fermi_level_below_the_valence_band_top_eV": {"300 K": [-0.16, -0.1, -0.04, 0.03], "600 K": [-0.38, -0.26, -0.14, -0.01], "900 K": [-0.61, -0.43, -0.25, -0.07]}, "conductivity_mass_in_electron_masses": {"300 K": [3.8, 3.8, 3.9, 4.1], "600 K": [4.4, 4.4, 4.4, 4.5], "900 K": [4.8, 4.8, 4.9, 5.0]}, "seebeck_mass_in_electron_masses": {"300 K": [7.8, 7.8, 7.8, 7.3], "600 K": [6.3, 6.3, 6.3, 6.0], "900 K": [5.7, 5.7, 5.7, 5.6]}, "highest_power_factor_over_relaxation_time_1e10_W_per_m_K2_s": {"300 K": 20, "600 K": 32, "900 K": 40}, "doping_at_that_power_factor_per_cm3": {"300 K": 9e+20, "600 K": 1e+21, "900 K": 1e+21}, "seebeck_coefficient_at_that_power_factor_microvolt_per_K": {"300 K": 175, "600 K": 227, "900 K": 266}, "gap_of_these_bands_eV": 3.72}, "ground_state": {"method": "r²SCAN", "program": "dft", "energy_above_hull_meV_per_atom": 0, "magnetic_order": "none"}, "notes_on_the_results": {"notes": ["The bands have a gap of 3.72 eV, against a gap of 3.72 eV without spin–orbit coupling.", "The sums count the calculated bands' states within 1.2 eV of the band edges, with BoltzTraP2's limit on the Fermi function's argument (fd._FD_XMAX) set to 60. For the second set, our script finds the mean squared velocity at each energy in bins of 0.005 meV, on up to eight randomly shifted k-meshes.", "BoltzTraP2 interpolated the bands from 201 k-points that symmetry leaves distinct, and misses further points near the edges by about 2 meV. The crystal's lattice planes lie up to 15.1 Å apart, so each k-point near a band edge was put on a line of 12 across the zone, at right angles to those planes. As a check, the sums were repeated with lines of half as many, and with a Fourier series that is smoother from one line to the next, each time with other random shifts. That changes the given tables of Seebeck coefficients and conductivities by 5% or less, with a coefficient's size taken as at least 86 μV/K and at most 500. Any that it changes by over 5%, or doesn't give, is null, as is an axis's coefficient wherever its conductivity is. So is any mass or power factor that rests on one, or itself changes by over 10%, or whose best doping isn't settled.", "The highest power factor is sought among the dopings of 10¹⁷ to 10²¹ per cm³ that give the coefficient the carriers' own sign, and leave the Fermi level within 0.5 eV of the gap. At 600 and 900 K it is still rising at one of those limits."]}, "run_times": {"this_property": ["r²SCAN+SOC single point with band energies, 3 runs (17 atoms, 49 k-points): from 16 s (bands at 30 k-points) to 2.8 min (bands at 154 k-points) on 16 vCPUs, summing to 3.5 min.", "BoltzTraP2, band interpolation and Boltzmann transport, 3 runs (17 atoms, 24 bands): from 35 s (107 irreducible k-points) to 46 s (201 irreducible k-points) on 4 vCPUs (AMD EPYC), summing to 2.0 min.", "Together these used 64 vCPU-minutes."]}}